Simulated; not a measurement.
{"formula": "NbPd9Sn2", "space_group": "P4/mmm", "property": "optical response and colour of a metal", "method": {"name": "r²SCAN", "program": "dft", "known_error": "In our tests on 21 metals, its reflectance near 633 nm missed the measured one by 4 percentage points in the median, but by 19 to 28 in copper, TiN and AuAl₂, and in an earlier test by 38 in VN."}, "notes": ["The spectrum is that of independent particles, without local fields or spin–orbit coupling. The free electrons' damping isn't calculated, but taken as 0.1 eV. The transitions between bands are smeared by 0.1 eV, and their lifetimes, which would smooth peaks and dips, are left out.", "A reflectance is a flat surface's at normal incidence, and the colour is that of its mirror reflection in daylight. They and ε are means over polarisations. The film is free-standing and has that mean ε, and the sunlight is AM1.5G. The sphere is far smaller than the wavelength, and a value for a range is a mean over photon energy.", "The lowest plasmon is taken as the first energy at which ε₁ rises through zero with an ε₂ under 2, or under 5 if that zero is sharp."], "values": {"unscreened_plasma_energy_of_free_electrons_eV": 2.36, "least_unscreened_plasma_energy_over_polarisations_eV": 1.9, "polarisation_of_plasmon_and_onset": "across c", "lowest_plasmon_eV": null, "interband_onset_eV": null, "reflectance_percent": {"450 nm": 58, "550 nm": 66, "633 nm": 63, "650 nm": 63}, "permittivity_at_633_nm": {"ε1": -1.3, "ε2": 35}, "interband_ε2": {"0.5 eV": 43, "0.75 eV": 50, "1 eV": 42, "1.25 eV": 49, "1.5 eV": 51, "2 eV": 35, "3 eV": 17, "5 eV": 6.4}, "plasmonic_quality_−ε1/ε2_at_633_nm": 0.04, "colour_CIELAB": {"L*": 84, "a*": -3, "b*": 6, "C*": 6}, "sunlight_absorbed_by_an_opaque_piece_percent": 37, "daylight_through_a_10_nm_film_percent": 14, "width_of_hyperbolic_range_eV": 0.0, "absorption_of_a_small_sphere_in_water_um2_per_um3": {"400 to 700 nm": 12, "700 to 1350 nm": 2.7}, "mean_interband_ε2_from_800_to_2500_nm": 48}, "structure": {"cell": {"a": 3.975, "c": 11.977}, "sites": [["Nb", "1a", 0, 0, 0], ["Pd", "1c", 0.5, 0.5, 0], ["Pd", "2e", 0, 0.5, 0.5], ["Pd", "2h", 0.5, 0.5, 0.3291], ["Pd", "4i", 0, 0.5, 0.1586], ["Sn", "2g", 0, 0, 0.335]], "relaxed_in": "r²SCAN", "starting_structure": "a calculated one from the Alexandria database"}, "ground_state": {"method": "r²SCAN", "program": "dft", "energy_above_hull_meV_per_atom": 7, "magnetic_order": "none"}, "notes_on_the_results": {"notes": ["The free electrons' plasma energy is 2.36 eV (2.6 across c and 1.9 along c). The plasmon is given for light polarised across c, where the crystal conducts best. That polarisation's ε₁ first rises through zero at 0.31 eV, but with an ε₂ of 60 that is too damped to count as a plasmon. That polarisation has no plasmon up to 24 eV.", "Up to 8 eV, the mean ε₂ of the transitions between bands has local peaks of 56 at 0.6 eV and 54 at 1.4 eV. For light polarised across c, the ε₂ of the transitions between bands is already over 1 at 0.3 eV, the lowest energy that is looked at, so no onset is given.", "At 633 nm, by axis, ε is −3.2 + 35i across c and 2.5 + 36i along c. Depending on the polarisation, it reflects 64% across c and 62% along c, a contrast of 2 points.", "The absorption of a small sphere of it in water has no strong, clear peak between 0.5 and 5 eV, but rises to 77 μm² per μm³ by 5 eV. The sphere's plasmon needs ε₁ near −3.5 and a small ε₂.", "From 1.55 eV to 2.03 eV, ε₁ is negative for one polarisation and positive for another, and that is the widest of several such stretches. But to count as hyperbolic it has to be larger in size than ε₂ in both, and no such range is 0.05 eV wide. Within that stretch it comes nearest at 1.88 eV, where ε is −3.5 + 36i across c and 4.1 + 35i along c."]}, "run_times": {"this_property": ["r²SCAN single point with independent-particle optics (12 atoms, 324 k-points, 162-point k-mesh for the optics, 212 bands, k·p interpolation between the k-points): 3.3 min on 4 vCPUs (AMD EPYC)."]}}